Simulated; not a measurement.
{"formula": "RbKAuAs", "space_group": "Ama2", "property": "refractive index and optical absorption", "method": {"name": "r²SCAN+rVV10 by independent particles, moved to HSE06's gap, without excitons, local fields, phonons or spin–orbit coupling", "program": "dft", "known_error": "In our tests on 54 crystals with direct gaps over 1.2 eV, it missed the refractive index measured below the gap by 3% on average, while Abbe numbers were about a quarter too high, and absorption near the edge was often only half the measured."}, "notes": ["If p, d or f levels of Au form a band edge, spin–orbit coupling mixes them, which can brighten a weak or forbidden transition, though not one that parity forbids, and can shrink the spread between polarisations.", "The onsets share the error of HSE06's gap. In our tests on 150 semiconductors to which it gave 1 to 4 eV, HSE06 missed the measured gap by 0.3 eV on average, and was up to about 1 eV too narrow in ionic ones.", "The remaining notes are on the crystal's structure and ground state.", "The gap in r²SCAN+rVV10 is typically 20 to 30% too narrow, by our tests."], "caution": "Some of these results are doubtful; see the notes after them.", "values": {"refractive_index_at_long_wavelengths": 2.63, "electronic_permittivity": 6.92, "refractive_index_at_589_nm": 3.28, "refractive_index_at_589_nm_by_polarisation": {"along a": 3.55, "along b": 3.52, "along c": 2.71}, "birefringence_at_long_wavelengths": 0.557, "birefringence_at_589_nm": 0.838, "abbe_number": null, "onset_of_direct_absorption_at_1_per_μm_eV": 2.12, "onset_above_band_gap_eV": 0.53, "onset_of_direct_absorption_at_10_per_μm_eV": 2.38, "direct_absorption_at_589_nm_per_μm": 0.89, "efficiency_of_an_ideal_solar_cell_0.5_μm_thick_by_direct_absorption_percent": 20.6}, "structure": {"cell": {"a": 6.271, "b": 7.652, "c": 10.105}, "sites": [["Rb", "4b", 0.25, 0.1518, 0], ["K", "4b", 0.25, 0.1527, 0.3421], ["Au", "4a", 0, 0, 0.6751], ["As", "4b", 0.25, 0.2545, 0.6686]], "relaxed_in": "r²SCAN+rVV10", "starting_structure": "a calculated one from the Open Quantum Materials Database"}, "ground_state": {"method": "r²SCAN+rVV10", "program": "dft", "energy_above_hull_meV_per_atom": 6, "magnetic_order": "none"}, "notes_on_the_results": {"notes": ["Every transition is moved up by 0.35 eV, which makes the least direct gap 1.60 eV, as in HSE06. That is also its band gap.", "The transition across r²SCAN+rVV10's least direct gap, at Γ, is weak: its Kane energy 2|p|²/m is 0.32 eV, as a mean over polarisations (0.00 along a, 0.00 along b and 0.97 along c). The first transition at that point whose mean Kane energy is 1 eV or more lies 0.78 eV higher.", "Direct absorption that is under 1 per μm, but can still matter in a thick piece, begins at the least direct gap of 1.60 eV.", "Some polarisation reaches 1 per μm at 1.64 eV, and at 2.26 eV all of them do, a spread of 0.62 eV. By axis, it is first reached at 2.26 eV along a, 2.09 eV along b and 1.64 eV along c. In between, the strongest absorption falls back to 1.1 per μm, at 2.10 eV.", "Up to 9 eV, the mean ε₂, smoothed by 0.1 eV, has a peak of 13 at 3.4 eV.", "Light of 589 nm lies above the direct gap, so the index there is the real part of a complex one, which we haven't tested and which can change fast with the wavelength. The mean index rises by 0.5331 from 656 to 486 nm, for an Abbe number of 4.3, which doesn't count, since the crystal absorbs at or near those wavelengths.", "Sunlight (AM1.5G) offers 25.6 mA/cm² above the band gap of 1.60 eV, of which a film 500 nm thick on a mirror, with no reflection at its front, absorbs 17.4. With only the radiative loss of a perfect absorber with that gap, a film's efficiency would be 20.6%.", "Spin–orbit coupling, which is left out, narrows the least direct gap by 0.09 eV, and may move the onsets by as much."]}, "run_times": {"this_property": ["HSE06 single point with band energies (8 atoms, 105 k-points, bands at 4 k-points): 36 s on 16 vCPUs (Intel Xeon).", "r²SCAN+rVV10 single point with independent-particle optics (8 atoms, 72 k-points, 36-point k-mesh for the optics, 95 bands, k·p interpolation between the k-points): 54 s on 4 vCPUs (Intel Xeon).", "r²SCAN+rVV10 single point with independent-particle optics (8 atoms, 72 k-points, 1 k-point for the optics, 14 empty bands): 32 s on 4 vCPUs (Intel Xeon).", "Together these used 15 vCPU-minutes."]}}